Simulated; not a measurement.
{"formula": "ZnCo3F8", "space_group": "C222", "property": "lattice thermal conductivity", "of": {"temperature_K": 600}, "method": {"name": "the phonons' Boltzmann equation with three-phonon, four-phonon and isotope scattering but none by spins, and wave-like tunnelling between branches, on forces from r²SCAN+U", "program": "The DFT code, phono3py 4.13 and FourPhonon 1.3, with our own scripts for the force constants", "known_error": "In our tests near 300 K, some in PBEsol, crystals that were too anharmonic for this method or had imaginary modes came out at 0.3 to 4 times the measured value."}, "notes": ["The crystal is taken as perfectly ordered, and any mixing of its elements on one kind of site, as in a solid solution, would usually lower the conductivity, and greatly if their masses differ widely.", "An element's sites are numbered in the order in which the structure lists them.", "Wavevectors q are in the reciprocal axes of the conventional cell.", "The remaining notes are on the crystal's structure and ground state.", "In our tests on five chlorides and bromides, the gap in r²SCAN with a U was up to 1.5 eV too narrow. We have tested no fluoride, whose gap may be several eV too narrow.", "r²SCAN+U can choose the wrong magnetic order, or give one to a crystal that really has none."], "caution": "Some of these results are doubtful; see the notes after them.", "structure": {"cell": {"a": 5.436, "b": 9.515, "c": 6.083}, "sites": [["Zn", "2a", 0, 0, 0], ["Co", "2d", 0, 0, 0.5], ["Co", "4k", 0.25, 0.25, 0.2487], ["F", "4g", 0, 0.215, 0], ["F", "4h", 0, 0.2145, 0.5], ["F", "8l", 0.2403, 0.0339, 0.2474]], "relaxed_in": "r²SCAN+U (U = 2.3 eV on Co)", "starting_structure": "a calculated one from the Alexandria database"}, "values": {"conductivity_W_per_m_K": null}, "ground_state": {"method": "r²SCAN+U", "program": "dft", "energy_above_hull_meV_per_atom": 86, "magnetic_order": "ferrimagnetic", "kind_of_order_is_decided_in_this_method": false}, "notes_on_the_results": {"notes": ["Those differ slightly, which adds to the error of any difference between the runs, and can by itself fail a check.", "The conductivity isn't settled, since in displacements as large as thermal motion's at 600 K the cubic forces are 31.9% of the harmonic ones, and we trust force constants of the lattice at rest only up to 30%. The fitted force constants give no imaginary phonon.", "Its phonons' widths are on average 8.2% of their frequencies, where we trust this perturbation theory only up to 8%. The solution itself came to 2.19 W/(m K), as a mean over directions. That and the figures below may be far off, and count as no values. In our tests, crystals that were too anharmonic mostly came out at 0.4 to 0.9 times their measured conductivities, but CuI at 4 times. The force constants were fitted to the forces in 118 randomly displaced supercells, with Born charges found by perturbation theory with PBEsol+U, on the crystal as relaxed in that, with a U of 3.32 eV on Co.", "By direction, the solution came to 2.22 W/(m K) along a, 2.40 along b and 1.96 along c.", "The forces are those of the ferrimagnetic state that was calculated, at 0 K. Its spins or orbitals then have less symmetry than the crystal, so the fit averages the force constants over their domains, and misses the harmonic forces by 1.3%. Heat that the spins carry is left out, and so is their scattering of phonons. That scattering would lower the lattice's part, above all where the spins are disordered. In our test at 300 K, MnF₂, MnO and MnTe, and NiO and Fe₂O₃ with a U, came out at 0.7 to 1.4 times their measured conductivities, but Cr₂O₃ at 3.4 times.", "The heat capacity is 3.04 MJ/(m³ K). In displacements as large as classical thermal motion's, the cubic forces are 32% of the harmonic ones. The strongest bonds set that figure, which says little of a loosely held atom. Over all the modes, most of which carry little heat, the phonons' widths are on average 8.2% of their frequencies. Four-phonon collisions make 20% of the scattering of those that carry the heat.", "Half of the heat is carried by phonons below 54 cm⁻¹, and nine tenths below 160, in a spectrum that reaches 499. Half is carried by free paths of over 8.2 nm, in modes that hold 1.5% of the heat capacity. Half is carried by phonons that are faster than 2.2 km/s, and half by those that live longer than 3.6 ps. These medians follow whichever modes still carry the heat, so more scattering can raise them.", "By frequency, in steps of 25 cm⁻¹ from zero, the shares of the heat are 15, 30, 26, 10, 5, 3, 3, 2, 1 and 1%, with 4% above 250. By branch, counted from the lowest at each wavevector, the first 6 carry 31, 25, 21, 3, 3 and 2%, and the other 30 together 15%.", "These are the 8 modes with the largest shares of the heat on this mesh of 810 wavevectors, each with its number of equivalent wavevectors, its frequency, speed and lifetime, and their joint share: branch 3 at q = (0, 1/5, 0), ×2, 31 cm⁻¹, 4.3 km/s, 22 ps, 3.2%; branch 2 at q = (1/9, 0, 1/9), ×4, 23 cm⁻¹, 2.4 km/s, 26 ps, 1.9%; branch 3 at q = (1/9, 1/5, 0), ×4, 43 cm⁻¹, 4.2 km/s, 7.8 ps, 1.8%; branch 1 at q = (1/9, 0, 0), ×2, 16 cm⁻¹, 2.4 km/s, 37 ps, 1.7%; branch 3 at q = (1/9, 0, 0), ×2, 29 cm⁻¹, 4.1 km/s, 13 ps, 1.6%; branch 2 at q = (1/9, 1/5, 1/9), ×8, 30 cm⁻¹, 2.5 km/s, 12 ps, 1.6%; branch 3 at q = (0, 0, 1/9), ×2, 34 cm⁻¹, 5.5 km/s, 7.5 ps, 1.5%; branch 1 at q = (1/9, 0, 1/9), ×4, 20 cm⁻¹, 2.3 km/s, 22 ps, 1.4%. The modes nearest Γ also stand for the longer waves that the mesh misses, so their shares, and those of the lowest frequencies, depend on the mesh. The four-phonon rates are sampled at random, so the lifetime and share of a mode that is scattered mostly that way can be far off.", "It would be 19% higher without four-phonon scattering, the same with one isotope of each element, and the same by relaxation times, which treat every collision as resisting the flow. Tunnelling between modes gives 26% of it, or 0.58 W/(m K), which is left out of the shares of the heat above. Our own correction for the longest sound waves, which phono3py's mesh samples poorly, gives 8% of the conductivity. In grains of 100 nm, whose walls scatter every phonon, it is 1.95 W/(m K), or 89% as much. That includes 0.58 W/(m K) of tunnelling, which was calculated again with the walls' scattering added to the modes' widths. Of the heat in those grains, tunnelling aside, half is carried below 60 cm⁻¹ and nine tenths below 175, and the lowest three branches carry 73%. With tunnelling, the conductivity within such a grain is 1.97 W/(m K) along a, 2.10 along b and 1.78 along c. Tunnelling isn't calculated again for the mean values without four-phonon scattering and with one isotope of each element, but is held at 0.58 W/(m K).", "By the fitted force constants, the lowest optical mode at Γ is 72 cm⁻¹, with 81% of its kinetic energy on F (42% on F2 and 34% on F1) and 13% on Zn; and the lowest mode of the waves that double the cell, at q = (0, 0, 1/2), is 39 cm⁻¹, with 37% of its kinetic energy on Zn, 36% on F (19% on F3 and 10% on F1) and 27% on Co (15% on Co2 and 12% on Co1). Under 40 cm⁻¹ the fit can be off by tens of cm⁻¹, and can hide a weak instability. A mode can be low because its atoms are heavy, so these shares needn't show which atom is held most loosely.", "At 600 K its phonons are strongly damped. Heat then also shifts their frequencies, which is left out, and can change the value by a third or more.", "A separate calculation of its harmonic spectrum, by frozen waves, found no imaginary mode at its own wavevectors.", "The remaining notes are on the crystal's structure and ground state.", "The magnetic order is undecided, since the lowest states are too close to rank with confidence."]}, "run_times": {"this_property": ["Drawing of randomly displaced supercells: 1 s on 4 vCPUs (Intel Xeon).", "r²SCAN+U single point, 115 runs (spin-polarised): from 15 s (36 atoms, 2×2×2 k-mesh) to 5.7 min (60 atoms, 12 k-points) on 16 vCPUs, summing to 2.8 h.", "r²SCAN+U single point, 6 runs (36 atoms, 6 k-points, spin-polarised): 80 s to 4.3 min each on 4 vCPUs (Intel Xeon), summing to 13 min.", "r²SCAN+U single point (48 atoms, 6 k-points, spin-polarised): 4.7 min on 16 vCPUs (AMD EPYC).", "PBEsol+U single point, 5 runs (12 atoms, spin-polarised): from 10 s (32 k-points, light settings) to 57 s (240 k-points) on 4 vCPUs (Intel Xeon), summing to 2.4 min.", "PBEsol+U search for the lowest filling of the orbitals, 2 runs (12 atoms, 20 k-points, spin-polarised, light settings): 12 s to 2.3 min each on 4 vCPUs (Intel Xeon).", "PBEsol+U relaxation (12 atoms, 60 k-points, spin-polarised, 4 steps): 33 s on 4 vCPUs (Intel Xeon).", "PBEsol+U single point with band energies, 2 runs (12 atoms, 240 k-points, spin-polarised): 41 s (bands at 148 k-points) and 43 s (bands at 20 k-points) on 16 vCPUs.", "PBEsol+U DFPT permittivity and Born charges with their ground state (12 atoms, 60 k-points, spin-polarised): 3.8 min on 16 vCPUs (Intel Xeon).", "phono3py and FourPhonon, phonon Boltzmann transport with three-phonon scattering and randomly sampled four-phonon processes, after a fit of force constants to given forces (12 atoms, 810 three-phonon q-points): 3.8 min on 16 vCPUs (Intel Xeon).", "Together these used 50 vCPU-hours."]}}